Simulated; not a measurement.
{"formula": "ScFe2B6", "space_group": "Immm", "property": "Bader charges", "method": {"name": "r²SCAN, with Bader's analysis of the density", "program": "our DFT code", "known_error": "In our tests on over 100 crystals, our DFT code's and VASP's mean charges of an element differed by 0.01 e in the median, and by about 0.3 e at most, in perchlorates, where our DFT code's match a calculation with all the electrons."}, "notes": ["Sites are numbered by element in the order of the structure's list, and are given only where an element's atoms differ by 0.05 e or more.", "A Bader charge is not an oxidation state: in a salt it's usually smaller, and in an alloy it also counts how the atoms share the space.", "Our own script averages the atoms' charges, and gives any maximum of the density on a bond between two like atoms of a non-metal or metalloid to those atoms.", "Electrons between the atoms, as in an electride, count as an atom's unless the density has a maximum there.", "The remaining notes are on the crystal's structure and ground state.", "r²SCAN puts the magnetic metals Cr, Fe and Co too low in energy beside many of their compounds, so one that has been made can seem unstable, most of all where that element is among its competing phases.", "r²SCAN can give a metal moments that are too large, or that the real one lacks, and can choose the wrong order."], "values": {"mean_charges_e": {"Sc": 1.68, "Fe": 0.49, "B": -0.44}, "charges_of_unlike_sites_e": {"B1": -0.53, "B2": -0.4}, "mean_basin_volumes_Å3": {"Sc": 10.1, "Fe": 8.8, "B": 8.1}}, "structure": {"cell": {"a": 3.022, "b": 6.098, "c": 8.266}, "sites": [["Sc", "2a", 0, 0, 0], ["Fe", "4j", 0.5, 0, 0.346], ["B", "4h", 0, 0.1518, 0.5], ["B", "8l", 0, 0.2437, 0.3069]], "relaxed_in": "r²SCAN", "starting_structure": "a calculated one from the Alexandria database"}, "ground_state": {"method": "r²SCAN", "program": "our DFT code", "energy_above_hull_meV_per_atom": 73, "magnetic_order": "antiferromagnetic"}, "run_times": {"this_property": ["Our DFT code, r²SCAN single point with Bader charges (18 atoms, 576 k-points, spin-polarised): 2.0 min on 16 vCPUs (Intel Xeon)."]}}